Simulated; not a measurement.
{"formula": "Mn3Ge", "space_group": "Pm-3m", "property": "dilute substitutional solute", "of": {"solute": "Bi"}, "method": {"name": "r²SCAN supercell, relaxed in a fixed cell and corrected for its strain", "program": "dft", "known_error": "In pure non-magnetic metals, plain r²SCAN missed 22 measured heats of solution by 0.13 eV on average and up to 0.5, 32 changes of volume by 0.6 Å³ and up to 3.8, with transition metals' the worst, and 18 bindings with a vacancy by 0.07 eV and up to 0.2, and all three heats at saturation were 0.3 to 0.7 eV too high; no compound was checked; no magnet was checked in this functional."}, "notes": ["One atom of Bi took the place of one of Ge or Mn in an antiferromagnetic supercell of 64 atoms that repeats every 10.7 Å, and the atoms were relaxed in the fixed cell. Each of three unlike sites was calculated.", "The remaining notes are on the crystal's structure and ground state.", "A real form can lie above another if it is made at high pressure or temperature. DFT can also misrank two forms, as r²SCAN puts rutile above anatase, and hcp Co above bcc.", "A non-collinear magnetic order, of which none was calculated, may be lower.", "r²SCAN can give a metal moments that are too large, or that the real one lacks, and can choose the wrong order.", "r²SCAN's large moments on Mn made several metals' volumes over 5% too large in our tests."], "caution": "The crystal's structure or ground state is in some doubt; see the notes after the results.", "structure": {"cell": {"a": 3.809}, "sites": [["Mn", "3c", 0, 0.5, 0.5], ["Ge", "1a", 0, 0, 0]], "relaxed_in": "r²SCAN", "starting_structure": "a calculated one from the Materials Project"}, "values": {"replaces": "Ge", "heat_of_solution_from_its_element_eV": 1.27, "chemical_potential_of_the_replaced_atom_for_that_heat_from_its_element_eV": -0.48, "heat_of_solution_at_saturation_eV": 1.31, "change_of_volume_Å3_per_solute_atom": 16.5}, "ground_state": {"method": "r²SCAN", "program": "dft", "energy_above_hull_meV_per_atom": 21, "magnetic_order": "antiferromagnetic"}, "notes_on_the_results": {"notes": ["Its heat of solution on Ge is 1.27 eV, counted from rhombohedral Bi (space group R-3m). By these energies the host lies above a mixture of other phases, and so can't grow in equilibrium. The conditions that those would set stand in for its growth, with a chemical potential, counted from the element at 0 K, of −0.48 eV for Ge. The heat would be 2.50 eV on Mn and 2.57 eV on Mn. At saturation the heat on Ge is 1.31 eV, with chemical potentials, counted from the elements at 0 K, of −0.04 eV for Bi and −0.48 eV for Ge, in equilibrium with solid Mn₄Ge from our own calculations, solid Mn₅Ge₂ from the Materials Project and solid MnBi from the Materials Project. That heat depends on how stable solid Mn₄Ge really is, for which only a predicted structure was used. The higher the heat at saturation, the less dissolves. The host lies 21 meV per atom above its competing phases of other formulas, and is taken as level with them for the chemical potentials, which is a convention: setting them by the host and some of those phases could move a heat by many times that much.", "With the Bi on Ge, relaxing moves the nearest atoms: 12 Mn by 0.09 Å outwards on average. The Bi stays on the site, and as nearest neighbours has 12 Mn at 2.75 to 2.81 Å. By the cell's stress and the host's bulk modulus, each atom of Bi would swell the crystal by 16.5 Å³, or 120% of a mean atom's volume. For the fixed cell's strain, 0.05 eV has been taken off its energy there. For a large misfit, larger cells changed the heats by up to 0.2 eV in our three tests, and may change them by more. The Bi itself has next to no moment. The cell has a net moment of 0.66 μB.", "On Mn the Bi would change the volume by +24.5 Å³, and has 8 Mn at 2.76 Å and 4 Ge at 2.90 Å. On Mn it would change the volume by +23.9 Å³, and has 8 Mn at 2.74 to 2.79 Å and 4 Ge at 2.85 to 2.91 Å.", "No site between the atoms was calculated. Each cell was relaxed again after the Bi had been pushed 0.3 Å off its place, so that no symmetry could hold it. That gained no more than 0.02 eV. A lower form may still have been missed. Zero-point motion and the entropy of vibrations are left out.", "The remaining notes are on the crystal's structure and ground state.", "Another structure of this formula, one from our own calculations in space group I4/mmm, lies 15 meV per atom below the crystal.", "In its magnetic order, a distortion strains the crystal by up to 1.4% and shifts atoms by up to 0.07 Å, which is averaged out in the structure that is given."]}, "run_times": {"this_property": ["Choice of a supercell: 3 s on 16 vCPUs (AMD EPYC).", "r²SCAN single point, 6 runs (spin-polarised): from 14 s (8 atoms, 1,536 k-points) to 9.6 min (64 atoms, 192 k-points) on 16 vCPUs (AMD EPYC), summing to 21 min.", "r²SCAN relaxation in a fixed cell, 9 runs (64 atoms, 16 k-points, spin-polarised): from 80 s (5 steps) to 4.1 min (7 steps) on 16 vCPUs (AMD EPYC), summing to 24 min.", "Together these used 12 vCPU-hours.", "Its runs, timed or not, include those on the perfect crystal, but not any shared ones behind its elements' energies and its competing phases."]}}